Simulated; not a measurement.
{"title": "The residual resistivity of Ir (fcc) with N between the sites, 2.9 for each 100 of all its sites", "composition, at.%": {"Ir": 97.2, "N": 2.8}, "the perfect crystal": "Ir (fcc), Fm-3m (225)", "series": ["The residual resistivity of Ir (fcc) with N between the sites", "The residual resistivity of Ir (fcc) with defects, about 3 for each 100 of all the crystal's sites", "The residual resistivity of conductors with N between the sites, about 3 for each 100 of all the crystal's sites"], "method": "The Kubo–Greenwood formula, summed by our own script on the levels and velocities of plane-wave PAW DFT in VASP 6.6.1, in r²SCAN, PBEsol and LDA, all on structures that PBEsol relaxed at 520 eV on 2×2×2 k-points. Each method has one self-consistent run on each cell, on 8 other inequivalent k-points, at 400 eV, with a Gaussian smearing of 0.1 eV and the PBE PAW datasets N and Ir. The runs have no spin, and no moments were tried. A periodic cell conducts perfectly by itself, so each one's conductivity, as a mean over directions, was summed with an added scattering rate η of 0.1 to 0.5 eV (a Lorentzian's half width), and fitted to 1/(ρ + aη) + cη. The result is the cells' mean ρ, and the extrapolation is our own. The atoms are at rest, so it leaves out phonons, as well as grain boundaries, surfaces, spin–orbit coupling and localisation beyond the cell.", "structures found by": "Three supercells of different shapes each had 208 Ir sites. In each, 6 N atoms were put at random, but at least 2.45 Å apart, on images of one place. That place is the lowest that the learned potential PET-MAD found for a lone one, by relaxing it from 3 holes and points between neighbours. Each cell was shaken and relaxed on PET-MAD, and PBEsol then relaxed its atoms and its cell. The disorder is frozen in, and wasn't annealed. We didn't calculate whether the crystal would hold so much, or would hold it in this form, so a real film may instead have other defects, clusters or a second phase.", "our tests": "We compared about 680 of our results with about 3 defects for each 100 sites, in PBEsol, with the dilute limit by another method and program, which they needn't match exactly. In hosts with ample carriers, about 530 defects with no spin gave a median of 0.99 times that limit, with four fifths between 0.78 and 1.22 times, and all between 0.3 and 2.5. Another 70 weak scatterers, whose limit is under 5 µΩ·cm, gave 0.8 to 2.3 times, and 34 that were run with spin 0.2 to 1.9. In semimetals and other hosts with few carriers, 46 gave 0.1 to 3.3 times. That leaves out the cases that we call unresolved and ten whose guests lay in another place, and no larger amount was compared. The functionals share these errors, so their spread is no bound on them.", "lab check": "This method narrowly passed its lab check on crystals. r²SCAN (or PBEsol, for three with moments) was off by a factor of 1.32 on average, where our limit for passing is 1.35, against the measured residual resistivities of 21 crystals with 2 to 26% of vacancies or solutes. It gave 0.6 to 1.3 times the measured value, but 3.5 times for one nitride whose perfect crystal is unstable. It put in the right order all ten pairs that differ only in amount, and whose measured values differ by over 20%. None had interstitials or exchanged atoms, and none was of NiAl, TiN, Ru, Mo, Rh or Ir.", "results": {"r²SCAN": {"the residual resistivity, in µΩ·cm": 12.5, "the same from each cell alone, µΩ·cm": [13.1, 13.3, 11.2], "the same from η of 0.2 to 0.6 eV, µΩ·cm": 13.2, "the same for the perfect crystal, which should give zero, µΩ·cm": 0.1, "states at the Fermi level, per eV and atom": 0.86, "the perfect crystal's states there": 0.81}, "PBEsol": {"the residual resistivity, in µΩ·cm": 12.6, "the same from each cell alone, µΩ·cm": [13.1, 13.4, 11.4], "the same from η of 0.2 to 0.6 eV, µΩ·cm": 13.3, "the same for the perfect crystal, which should give zero, µΩ·cm": 0.1, "states at the Fermi level, per eV and atom": 0.9, "the perfect crystal's states there": 0.84}, "LDA": {"the residual resistivity, in µΩ·cm": 12.5, "the same from each cell alone, µΩ·cm": [12.9, 13.2, 11.2], "the same from η of 0.2 to 0.6 eV, µΩ·cm": 13.1, "the same for the perfect crystal, which should give zero, µΩ·cm": 0.1, "states at the Fermi level, per eV and atom": 0.9, "the perfect crystal's states there": 0.84}}, "the methods' range, as % of their mean": 1, "the resistivity over the number of defects for each 100 of all the sites, µΩ·cm": {"r²SCAN": 4.3, "PBEsol": 4.4, "LDA": 4.3}, "each element's rough share of the states at the Fermi level within the atoms' spheres, in r²SCAN, %": {"Ir": 100, "N": 0}, "the relaxed cells, in PBEsol": {"density, g/cm³": 22.2, "the perfect crystal's density, g/cm³": 22.6, "swelling over the perfect crystal with as many sites, % by volume (unsure by 0.5 points or more)": 2.1, "a guest's mean number of host atoms within 1.25 times its distance from the second nearest": {"Ir": 4.0}, "the largest principal strain of any cell against the perfect crystal, at equal volumes, % (unsure by up to 2 points)": 0.2, "rms move of the atoms from their sites, Å": 0.09, "shortest and typical distance from an atom of the first element to the nearest of the second, Å": {"N–N": [2.65, 5.32], "N–Ir": [1.88, 1.91], "Ir–Ir": [2.49, 2.68]}}, "the first cell": {"vectors, Å": [[3.852, -9.639, 9.654], [3.85, -7.719, -11.591], [13.518, 5.803, 0.005]], "atoms, Å": [["N", 14.49, -0.96, -4.78], ["N", 16.36, -2.83, -4.73], ["N", 2.87, -4.81, 4.77], ["N", 10.61, -4.81, -10.62], ["N", 4.85, -8.69, 8.71], ["N", 6.74, -8.67, 0.96], ["Ir", 17.36, -3.89, -9.63], ["Ir", 17.35, -5.81, -7.75], ["Ir", 17.34, -7.71, -5.79], ["Ir", 15.42, -11.53, -3.91], ["Ir", 17.35, -9.63, -3.87], ["Ir", 19.25, -7.68, -3.87], ["Ir", 15.56, -13.35, -2.09], ["Ir", 17.39, -11.52, -1.95], ["Ir", 19.29, -9.61, -1.93], ["Ir", 11.72, -5.92, -9.52], ["Ir", 13.49, -3.86, -9.68], ["Ir", 15.4, -1.91, -9.64], ["Ir", 9.69, -9.6, -7.71], ["Ir", 11.59, -7.73, -7.69], ["Ir", 13.54, -5.78, -7.7], ["Ir", 15.4, -3.92, -7.8], ["Ir", 9.65, -11.54, -5.78], ["Ir", 11.58, -9.64, -5.78], ["Ir", 13.51, -7.72, -5.79], ["Ir", 15.43, -5.78, -5.79], ["Ir", 17.42, -3.9, -5.94], ["Ir", 9.67, -13.48, -3.83], ["Ir", 11.57, -11.57, -3.85], ["Ir", 13.5, -9.64, -3.87], ["Ir", 15.42, -7.71, -3.86], ["Ir", 17.31, -5.77, -3.83], ["Ir", 9.79, -15.27, -1.79], ["Ir", 11.62, -13.45, -1.92], ["Ir", 13.5, -11.54, -1.95], ["Ir", 15.43, -9.63, -1.94], ["Ir", 17.34, -7.7, -1.94], ["Ir", 15.41, -11.55, -0.03], ["Ir", 17.35, -9.62, -0.02], ["Ir", 19.29, -7.67, -0.03], ["Ir", 5.81, -7.7, -9.68], ["Ir", 7.75, -5.77, -9.61], ["Ir", 9.52, -3.71, -9.5], ["Ir", 5.81, -9.63, -7.76], ["Ir", 7.73, -7.7, -7.72], ["Ir", 9.67, -5.79, -7.7], ["Ir", 11.57, -3.85, -7.72], ["Ir", 13.43, -1.94, -7.79], ["Ir", 15.45, 0.07, -7.8], ["Ir", 5.66, -11.45, -5.66], ["Ir", 7.72, -9.62, -5.79], ["Ir", 9.65, -7.71, -5.79], ["Ir", 11.57, -5.79, -5.78], ["Ir", 13.5, -3.85, -5.8], ["Ir", 15.44, -1.92, -6.16], ["Ir", 7.71, -11.56, -3.86], ["Ir", 9.63, -9.64, -3.86], ["Ir", 11.57, -7.73, -3.87], ["Ir", 13.45, -5.83, -3.86], ["Ir", 15.25, -3.99, -3.7], ["Ir", 7.71, -13.48, -1.94], ["Ir", 9.64, -11.56, -1.92], ["Ir", 11.56, -9.63, -1.94], ["Ir", 13.49, -7.72, -1.93], ["Ir", 15.4, -5.83, -1.88], ["Ir", 17.32, -3.83, -1.95], ["Ir", 7.72, -15.41, -0.03], ["Ir", 9.64, -13.46, 0.04], ["Ir", 11.54, -11.52, 0.01], ["Ir", 13.48, -9.64, -0.02], ["Ir", 15.41, -7.73, 0.01], ["Ir", 17.32, -5.8, -0.01], ["Ir", 13.5, -11.52, 1.97], ["Ir", 15.39, -9.64, 1.9], ["Ir", 17.36, -7.67, 1.89], ["Ir", 3.92, -7.68, -7.82], ["Ir", 5.79, -5.78, -7.72], ["Ir", 7.7, -3.86, -7.67], ["Ir", 5.79, -7.7, -5.8], ["Ir", 7.72, -5.78, -5.78], ["Ir", 9.65, -3.86, -5.79], ["Ir", 11.56, -1.93, -5.78], ["Ir", 13.38, 0.13, -5.92], ["Ir", 5.78, -9.59, -3.83], ["Ir", 7.71, -7.71, -3.86], ["Ir", 9.64, -5.79, -3.87], ["Ir", 11.54, -3.89, -3.86], ["Ir", 13.36, -2.07, -3.71], ["Ir", 15.6, 0.16, -3.7], ["Ir", 5.77, -11.59, -1.98], ["Ir", 7.71, -9.63, -1.92], ["Ir", 9.68, -7.71, -1.96], ["Ir", 11.57, -5.79, -1.92], ["Ir", 13.45, -3.89, -1.84], ["Ir", 15.43, -1.91, -1.9], ["Ir", 7.71, -11.57, 0.0], ["Ir", 9.64, -9.62, 0.0], ["Ir", 11.57, -7.71, 0.01], ["Ir", 13.48, -5.8, 0.03], ["Ir", 15.42, -3.87, 0.0], ["Ir", 7.71, -13.49, 1.92], ["Ir", 9.68, -11.58, 1.95], ["Ir", 11.58, -9.62, 1.93], ["Ir", 13.49, -7.7, 1.94], ["Ir", 15.43, -5.78, 1.93], ["Ir", 17.35, -3.85, 1.93], ["Ir", 13.5, -9.62, 3.88], ["Ir", 15.41, -7.67, 3.86], ["Ir", 17.38, -5.78, 3.85], ["Ir", 3.85, -5.79, -5.8], ["Ir", 5.8, -3.86, -5.78], ["Ir", 7.73, -1.91, -5.79], ["Ir", 4.01, -7.55, -3.7], ["Ir", 5.84, -5.74, -3.87], ["Ir", 7.75, -3.83, -3.87], ["Ir", 9.66, -1.91, -3.85], ["Ir", 11.58, 0.01, -3.86], ["Ir", 13.52, 1.94, -3.86], ["Ir", 5.83, -7.69, -1.87], ["Ir", 7.74, -5.75, -1.96], ["Ir", 9.65, -3.85, -1.93], ["Ir", 11.54, -1.93, -1.89], ["Ir", 13.51, 0.01, -1.92], ["Ir", 5.63, -9.78, -0.14], ["Ir", 7.87, -7.56, -0.12], ["Ir", 9.69, -5.74, 0.01], ["Ir", 11.57, -3.84, 0.03], ["Ir", 13.5, -1.92, 0.0], ["Ir", 15.44, 0.02, 0.01], ["Ir", 5.78, -11.57, 1.92], ["Ir", 7.85, -9.77, 2.07], ["Ir", 9.66, -7.7, 1.95], ["Ir", 11.57, -5.77, 1.94], ["Ir", 13.5, -3.86, 1.94], ["Ir", 15.43, -1.96, 1.89], ["Ir", 7.72, -11.61, 3.89], ["Ir", 9.7, -9.63, 3.89], ["Ir", 11.58, -7.7, 3.87], ["Ir", 13.5, -5.77, 3.86], ["Ir", 15.43, -3.85, 3.86], ["Ir", 13.51, -7.68, 5.79], ["Ir", 15.45, -5.77, 5.78], ["Ir", 17.36, -3.85, 5.78], ["Ir", 1.93, -3.87, -5.81], ["Ir", 3.91, -3.84, -3.85], ["Ir", 5.83, -1.93, -3.87], ["Ir", 7.75, 0.02, -3.85], ["Ir", 3.9, -5.75, -1.84], ["Ir", 5.82, -3.85, -1.93], ["Ir", 7.73, -1.92, -1.94], ["Ir", 9.65, 0.01, -1.93], ["Ir", 11.58, 1.93, -1.94], ["Ir", 13.52, 3.86, -1.93], ["Ir", 3.84, -7.71, 0.01], ["Ir", 5.81, -5.75, 0.03], ["Ir", 7.73, -3.84, -0.01], ["Ir", 9.64, -1.93, 0.01], ["Ir", 11.57, -0.01, -0.02], ["Ir", 13.5, 1.93, 0.0], ["Ir", 5.64, -7.57, 2.08], ["Ir", 7.73, -5.77, 1.94], ["Ir", 9.64, -3.85, 1.95], ["Ir", 11.57, -1.94, 1.93], ["Ir", 13.46, -0.01, 1.88], ["Ir", 5.78, -9.65, 3.86], ["Ir", 7.73, -7.71, 3.87], ["Ir", 9.64, -5.78, 3.87], ["Ir", 11.55, -3.86, 3.86], ["Ir", 13.45, -1.96, 3.85], ["Ir", 15.28, -0.13, 3.71], ["Ir", 5.78, -11.62, 5.75], ["Ir", 7.76, -9.65, 5.74], ["Ir", 9.66, -7.7, 5.79], ["Ir", 11.58, -5.77, 5.79], ["Ir", 13.5, -3.85, 5.78], ["Ir", 15.39, -1.93, 5.77], ["Ir", 11.58, -7.71, 7.71], ["Ir", 13.54, -5.78, 7.68], ["Ir", 15.43, -3.85, 7.71], ["Ir", 1.93, -3.82, -1.89], ["Ir", 3.91, -1.96, -1.93], ["Ir", 5.81, -0.03, -1.97], ["Ir", 3.87, -3.83, 0.02], ["Ir", 5.81, -1.92, -0.01], ["Ir", 7.72, 0.0, 0.0], ["Ir", 9.65, 1.92, -0.01], ["Ir", 11.55, 3.83, -0.01], ["Ir", 3.82, -5.74, 1.93], ["Ir", 5.83, -3.84, 1.9], ["Ir", 7.72, -1.92, 1.94], ["Ir", 9.68, -0.04, 1.93], ["Ir", 11.58, 1.91, 1.9], ["Ir", 3.81, -7.73, 3.89], ["Ir", 5.8, -5.74, 3.89], ["Ir", 7.72, -3.84, 3.88], ["Ir", 9.65, -1.93, 3.87], ["Ir", 11.58, 0.0, 3.86], ["Ir", 5.81, -7.74, 5.77], ["Ir", 7.71, -5.77, 5.79], ["Ir", 9.65, -3.84, 5.79], ["Ir", 11.57, -1.91, 5.78], ["Ir", 5.92, -9.79, 7.57], ["Ir", 7.7, -7.7, 7.67], ["Ir", 9.64, -5.77, 7.71], ["Ir", 1.92, -1.93, 0.01], ["Ir", 3.85, -0.02, -0.03], ["Ir", 5.67, 1.81, -0.14], ["Ir", 1.91, -3.85, 1.92], ["Ir", 3.87, -1.86, 1.89], ["Ir", 5.8, 0.01, 1.94], ["Ir", 4.0, -3.69, 3.71], ["Ir", 4.0, -5.87, 5.89], ["Ir", 3.7, -7.62, 7.63], ["Ir", 17.23, -2.06, -11.45]]}, "run_times": ["relaxations with the learned potential PET-MAD, and not DFT, 5 runs (59 to 214 atoms): 23 to 41 s each on 4 vCPUs (AMD EPYC).", "PBEsol relaxation, in VASP, 4 runs (208 to 214 atoms): 2,159 to 7,747 s each on 32 vCPUs (AMD EPYC, Intel Xeon).", "r²SCAN single point with optical matrix elements, in VASP, 6 runs (208 to 214 atoms): 3,847 to 5,654 s each on 32 vCPUs (AMD EPYC, Intel Xeon).", "PBEsol single point with optical matrix elements, in VASP, 6 runs (208 to 214 atoms): 3,212 to 6,222 s each on 32 vCPUs (AMD EPYC, Intel Xeon).", "LDA single point with optical matrix elements, in VASP, 6 runs (208 to 214 atoms): 2,989 to 3,772 s each on 32 vCPUs (AMD EPYC, Intel Xeon)."]}